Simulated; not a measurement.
{"series": "Core levels after a step on β-Si₃N₄(0001) with 6.0 NH₂ and 6.0 NH per nm²: M(C₅H₅)₂ binds at N–H and loses Cp as CpH", "what_changes": "the central atom M", "about": "These values are gathered from the members' own records, and the series may have further members that aren't given here. A pair of members is compared in the methods that have both. The methods disagree on it if two put it in opposite orders, each by more than any stated margin, and it's otherwise too close to tell if one is within that margin. Signs are counted likewise. A percentage is null where the mean size is within the margin. Agreement between methods doesn't show that they're right.", "quantities": [{"quantity": "C 1s binding energy from the clean face's vacuum level, in eV", "methods_and_checks": ["Plane-wave PAW DFT in VASP 6.6.1, as the difference of total energies with and without a core hole, corrected on a surface for the hole's periodic images. Each functional takes the same structure, which r²SCAN+rVV10 in our DFT code relaxed, mostly from a learned potential's proposal. Each element's binding energies are tied to one measured line, so the functionals' agreement on their size shows little, and it's their changes between members that test them. The runs have a frozen core, and on our test molecules r²SCAN's 2p shifts of Al, Si, P and S were on average 6 to 7% larger than all-electron PySCF's, by up to 0.6 eV, and some metals' were off by as large a share or more. A small shift whose initial- and final-state parts nearly cancel can be off by a larger one. A member with unlike atoms of an element gives the sort that its note names. Unless the quantity names an element, that atom can be of another element from one member to the next, as the one that binds comes first. Outside metals each face has its own zero, its vacuum level, so a change of binding energy between faces includes that of their potentials, and spectra wouldn't show it as it stands. Members can differ in their site and coverage, and their own records have the known errors."], "members": [{"member": "Mg", "note": "1s of C in C5H5Mg, bonded to H, 2 C and Mg; its sort is unchecked against measurements", "r²SCAN": 287.74, "HSE06": 287.77, "PBEsol": 287.84}, {"member": "Ni", "note": "1s of C in C5H5Ni, bonded to H, 2 C and Ni; its sort is unchecked against measurements", "r²SCAN": 287.43, "HSE06": 287.47, "PBEsol": 287.56}, {"member": "Ru", "note": "1s of C in C5H5Ru, bonded to H, 2 C and Ru; its sort is unchecked against measurements", "r²SCAN": 288.94, "HSE06": 289.09, "PBEsol": 288.98}], "agreement": {"margin": 0.1, "all methods": {"on_each_member's_sign": {"agree": 3, "disagree": 0}, "on_each_pair's_order": {"agree": 3, "disagree": 0}}, "HSE06 against r²SCAN": {"on_each_member's_sign": {"agree": 3, "disagree": 0}, "on_each_pair's_order": {"agree": 3, "disagree": 0}, "mean_difference": 0.0733, "mean_absolute_difference_as_percent_of_the_mean_size": 0.0, "mean_absolute_difference_in_changes_between_members_as_percent_of_their_mean_size": 7.9}, "PBEsol against r²SCAN": {"on_each_member's_sign": {"agree": 3, "disagree": 0}, "on_each_pair's_order": {"agree": 3, "disagree": 0}, "mean_difference": 0.09, "mean_absolute_difference_as_percent_of_the_mean_size": 0.0, "mean_absolute_difference_in_changes_between_members_as_percent_of_their_mean_size": 6.0}}}, {"quantity": "shift from the substrate's own line, of a surface atom that the species has changed, in eV", "methods_and_checks": ["Plane-wave PAW DFT in VASP 6.6.1, as the difference of total energies with and without a core hole, corrected on a surface for the hole's periodic images. Each functional takes the same structure, which r²SCAN+rVV10 in our DFT code relaxed, mostly from a learned potential's proposal. Each element's binding energies are tied to one measured line, so the functionals' agreement on their size shows little, and it's their changes between members that test them. The runs have a frozen core, and on our test molecules r²SCAN's 2p shifts of Al, Si, P and S were on average 6 to 7% larger than all-electron PySCF's, by up to 0.6 eV, and some metals' were off by as large a share or more. A small shift whose initial- and final-state parts nearly cancel can be off by a larger one. A member with unlike atoms of an element gives the sort that its note names. Unless the quantity names an element, that atom can be of another element from one member to the next, as the one that binds comes first. Outside metals each face has its own zero, its vacuum level, so a change of binding energy between faces includes that of their potentials, and spectra wouldn't show it as it stands. Members can differ in their site and coverage, and their own records have the known errors."], "members": [{"member": "Mg", "note": "1s of surface N bonded to 2 Si, and to Mg of the species; its sort is unchecked against measurements", "r²SCAN": -1.21, "HSE06": -1.2, "PBEsol": -1.13}, {"member": "Ni", "note": "1s of surface N bonded to 2 H and Si, and to Ni of the species; its sort is unchecked against measurements", "r²SCAN": 2.19, "HSE06": 2.2, "PBEsol": 2.09}, {"member": "Ru", "note": "1s of surface N bonded to H and Si, and to Ru of the species; its sort is unchecked against measurements", "r²SCAN": 0.22, "HSE06": 0.18, "PBEsol": 0.32}], "agreement": {"margin": 0.1, "all methods": {"on_each_member's_sign": {"agree": 3, "disagree": 0}, "on_each_pair's_order": {"agree": 3, "disagree": 0}}, "HSE06 against r²SCAN": {"on_each_member's_sign": {"agree": 3, "disagree": 0}, "on_each_pair's_order": {"agree": 3, "disagree": 0}, "mean_difference": -0.00667, "mean_absolute_difference_as_percent_of_the_mean_size": 1.7, "mean_absolute_difference_in_changes_between_members_as_percent_of_their_mean_size": 1.5}, "PBEsol against r²SCAN": {"on_each_member's_sign": {"agree": 3, "disagree": 0}, "on_each_pair's_order": {"agree": 3, "disagree": 0}, "mean_difference": 0.0267, "mean_absolute_difference_as_percent_of_the_mean_size": 7.7, "mean_absolute_difference_in_changes_between_members_as_percent_of_their_mean_size": 5.9}}}]}